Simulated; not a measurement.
{"material": "amorphous Si₀.₇Ti₀.₃O₂ on SiGe₃", "family": "amorphous insulators on silicon, germanium and other cubic channels", "design": {"channel": "SiGe3", "host": "Si", "guest": "Ti", "share": 0.3, "nitrogen": 0}, "what": "one periodic stack of amorphous Si₀.₇Ti₀.₃O₂ and SiGe₃(001), with two interfaces", "formula": "Ti13Ge64O104Si55", "method": "A stack is periodic, with two abrupt interfaces on SiGe₃(001), and has no native oxide, interlayer, hydrogen or fixed charge. The insulator has just enough extra anions to take the electrons of the faces' cut bonds. The channel is an unstrained, ordered cell of eight atoms, and not a random alloy. The insulator was melted and quenched between the faces by the learned potential PET-MAD, with every mass set to 25 u, under restraints that keep the channel whole, its back bonds free of anions, the anions apart and the film unpolarised. Then r²SCAN relaxed it for up to about eight steps at one k-point, with the channel's inner planes held, and lined up the two sides by the potentials at their atoms. The insulator's edges are medians over 6 cells of the glass alone, which PET-MAD quenched and r²SCAN relaxed. They are from PBE0 with 1/ε∞ of exact exchange, in one snapshot of PET-MAD's zero-point and 300 K vibrations. The channel's edges are HSE06's at r²SCAN's lattice, with the valence edge raised as spin–orbit coupling raises r²SCAN's. The code is our DFT code, but for the channel's lattice and spin–orbit shift and the glass's ε∞, which are VASP's.", "check_against_measurements": {"summary": "This method failed its check, against internal photoemission from one group on 12 channels and photoemission from seven groups on silicon. Between channels, a change in the insulator's conduction edge over the channel's valence edge was 0.68 eV off (root mean square), where 0.5 was allowed and predicting no change gives 0.70. A change of insulator was 0.69 eV off for electrons, against 0.64, and 0.87 for holes, against 0.92. Without silica, both were about twice as far off as predicting no change. Against internal photoemission, the conduction edges of insulators other than silica lay 0.5 eV too low on silicon, on average, and 0.5 eV too high on germanium. Barriers for holes were 0.7 eV too high on average, and Al₂O₃'s and HfO₂'s on silicon 0.9 to 2.3 eV too high. Nine of the alloy channels weren't compared, SiGe among them. The channel's gap, which the barrier for electrons subtracts, is unchecked, as are the density, the permittivity and the bonds.", "properties": {}}, "caveats": ["The potential feels no long-range field, and it sets where the ions near the interface end up, and so the interface's dipole. Melting eight pairs again in r²SCAN moved their mean barriers by up to 0.7 eV, and the standard errors leave that out.", "A stack has a gap if r²SCAN gives it over 0.3 eV at its one k-point. The others are averaged in, and the mean is unsound if they are the majority.", "By our own rule, a cell is partly crystallised if its cations' strongest Bragg peak is over half a perfect crystal's. Glassy ones have 0.15 to 0.4 of it, and some lie between.", "The hybrid's gaps of these glasses can miss those of real films by about 2 eV either way. Silica's is 9.9 eV against a measured 8.9 (Afanas'ev and Stesmans, 2000)."], "this_stack": {"electron_barrier_ev": 1.822, "hole_barrier_ev": 4.572, "r2scan_gap_at_one_k_point_ev": 0.75}, "mean_of_all_stacks": {"electron_barrier_ev": 1.945, "hole_barrier_ev": 4.45, "percent_with_a_gap": 100.0}, "partly_crystallised": false, "strongest_bragg_peak_of_the_cations": 0.187, "mean_atom_of_the_channel_faces": {"bonds_to_insulator_anions": 2.0, "bonds_to_insulator_cations": 0.0, "bonds_along_the_face": 0.0, "share_with_under_four_bonds": 0.188}, "largest_force_left_ev_angstrom": 0.03, "quench_ps": 13.8, "structure_from_learned_potential": {"lattice_angstrom": [[11.229, 0.0, 0.0], [0.0, 11.229, 0.0], [0.0, 0.0, 34.105]], "sites_fractional": [["Ge", 0.0243, 0.9155, 0.4258], ["Ge", 0.2778, 0.2818, 0.407], ["Ge", 0.0221, 0.5106, 0.4066], ["Ge", 0.2391, 0.7115, 0.4089], ["Ge", 0.5267, 0.0079, 0.4066], ["Ge", 0.7181, 0.2294, 0.4227], ["Ge", 0.5066, 0.4883, 0.4227], ["Ge", 0.769, 0.7918, 0.4029], ["Ge", 0.3725, 0.1191, 0.371], ["Ge", 0.393, 0.6063, 0.3715], ["Ge", 0.8723, 0.1167, 0.3789], ["Ge", 0.8721, 0.6245, 0.3705], ["Si", 0.1341, 0.3792, 0.3651], ["Si", 0.1324, 0.8553, 0.3686], ["Si", 0.6264, 0.3735, 0.3736], ["Si", 0.633, 0.8884, 0.3605], ["Si", 0.2461, 0.9954, 0.3309], ["Si", 0.2555, 0.5041, 0.3281], ["Si", 0.7594, 0.0125, 0.3273], ["Si", 0.7472, 0.4956, 0.3315], ["Ge", 0.9975, 0.2466, 0.3322], ["Ge", 0.998, 0.7467, 0.3285], ["Ge", 0.5022, 0.2491, 0.331], ["Ge", 0.4995, 0.7505, 0.3297], ["Ge", 0.1264, 0.1236, 0.2881], ["Ge", 0.3736, 0.3764, 0.2881], ["Ge", 0.1264, 0.6236, 0.2881], ["Ge", 0.3736, 0.8764, 0.2881], ["Ge", 0.6264, 0.1236, 0.2881], ["Ge", 0.8736, 0.3764, 0.2881], ["Ge", 0.6264, 0.6236, 0.2881], ["Ge", 0.8736, 0.8764, 0.2881], ["Ge", 0.0014, 0.9986, 0.246], ["Ge", 0.2486, 0.2514, 0.246], ["Ge", 0.0014, 0.4986, 0.246], ["Ge", 0.2486, 0.7514, 0.246], ["Ge", 0.5014, 0.9986, 0.246], ["Ge", 0.7486, 0.2514, 0.246], ["Ge", 0.5014, 0.4986, 0.246], ["Ge", 0.7486, 0.7514, 0.246], ["Ge", 0.3736, 0.1236, 0.2049], ["Ge", 0.3736, 0.6236, 0.2049], ["Ge", 0.8736, 0.1236, 0.2049], ["Ge", 0.8736, 0.6236, 0.2049], ["Si", 0.1264, 0.3764, 0.2049], ["Si", 0.1264, 0.8764, 0.2049], ["Si", 0.6264, 0.3764, 0.2049], ["Si", 0.6264, 0.8764, 0.2049], ["Si", 0.2486, 0.9986, 0.1646], ["Si", 0.2486, 0.4986, 0.1646], ["Si", 0.7486, 0.9986, 0.1646], ["Si", 0.7486, 0.4986, 0.1646], ["Ge", 0.0014, 0.2514, 0.1646], ["Ge", 0.0014, 0.7514, 0.1646], ["Ge", 0.5014, 0.2514, 0.1646], ["Ge", 0.5014, 0.7514, 0.1646], ["Ge", 0.1264, 0.1236, 0.1235], ["Ge", 0.3736, 0.3764, 0.1235], ["Ge", 0.1264, 0.6236, 0.1235], ["Ge", 0.3736, 0.8764, 0.1235], ["Ge", 0.6264, 0.1236, 0.1235], ["Ge", 0.8736, 0.3764, 0.1235], ["Ge", 0.6264, 0.6236, 0.1235], ["Ge", 0.8736, 0.8764, 0.1235], ["Ge", 0.9951, 0.0053, 0.0817], ["Ge", 0.2487, 0.2514, 0.0824], ["Ge", 0.0014, 0.503, 0.0816], ["Ge", 0.2451, 0.7563, 0.0811], ["Ge", 0.499, 0.0021, 0.0786], ["Ge", 0.748, 0.2529, 0.0802], ["Ge", 0.508, 0.4976, 0.0795], ["Ge", 0.7513, 0.7497, 0.0816], ["Ge", 0.3587, 0.1228, 0.038], ["Ge", 0.3583, 0.6124, 0.0419], ["Ge", 0.8501, 0.1064, 0.0391], ["Ge", 0.8556, 0.6037, 0.0393], ["Si", 0.1311, 0.3805, 0.0423], ["Si", 0.1286, 0.8909, 0.0402], ["Si", 0.6413, 0.3841, 0.0344], ["Si", 0.6351, 0.8788, 0.0391], ["Si", 0.2013, 0.0414, 0.9941], ["Si", 0.2655, 0.4745, 0.9964], ["Si", 0.7559, 0.9119, 0.982], ["Si", 0.7866, 0.4336, 0.9796], ["Ge", 0.9953, 0.2456, 0.0118], ["Ge", 0.977, 0.7675, 0.0138], ["Ge", 0.4752, 0.2747, 0.0042], ["Ge", 0.4975, 0.7398, 0.0119], ["O", 0.7467, 0.2882, 0.4719], ["O", 0.1171, 0.9386, 0.8904], ["O", 0.4255, 0.5619, 0.6552], ["O", 0.7264, 0.358, 0.9435], ["O", 0.971, 0.4482, 0.7561], ["O", 0.0574, 0.9558, 0.6245], ["O", 0.2066, 0.0693, 0.5021], ["Si", 0.1899, 0.5385, 0.5256], ["O", 0.0614, 0.0391, 0.8207], ["O", 0.9723, 0.5362, 0.6859], ["Si", 0.412, 0.2863, 0.7207], ["O", 0.249, 0.9787, 0.954], ["O", 0.0756, 0.1537, 0.7382], ["O", 0.1485, 0.5808, 0.7332], ["Si", 0.3627, 0.89, 0.8385], ["Si", 0.1826, 0.4419, 0.6081], ["Si", 0.0105, 0.6135, 0.6477], ["O", 0.9767, 0.8269, 0.8405], ["Ti", 0.8933, 0.8616, 0.7366], ["O", 0.214, 0.7592, 0.9299], ["O", 0.0365, 0.4465, 0.832], ["O", 0.9274, 0.1623, 0.5983], ["O", 0.1053, 0.146, 0.9855], ["O", 0.1184, 0.4243, 0.5071], ["Si", 0.579, 0.7955, 0.932], ["Si", 0.093, 0.9163, 0.8435], ["O", 0.5843, 0.9122, 0.5767], ["Ti", 0.5937, 0.0113, 0.5349], ["Si", 0.4652, 0.8399, 0.5911], ["Si", 0.133, 0.692, 0.7632], ["O", 0.5593, 0.6927, 0.7023], ["O", 0.5041, 0.7095, 0.4883], ["O", 0.6982, 0.5631, 0.748], ["O", 0.725, 0.1556, 0.8223], ["O", 0.4573, 0.2686, 0.8336], ["O", 0.6196, 0.3887, 0.7909], ["O", 0.9309, 0.263, 0.7988], ["O", 0.7095, 0.8066, 0.9527], ["Si", 0.7865, 0.3605, 0.8997], ["Ti", 0.1571, 0.7795, 0.4955], ["O", 0.7056, 0.1362, 0.5322], ["O", 0.616, 0.6087, 0.8205], ["Si", 0.152, 0.5304, 0.837], ["O", 0.2933, 0.2064, 0.7099], ["O", 0.639, 0.9071, 0.4974], ["O", 0.2363, 0.4904, 0.5675], ["O", 0.0972, 0.6471, 0.5223], ["O", 0.3704, 0.3826, 0.9849], ["O", 0.629, 0.1293, 0.8887], ["O", 0.0433, 0.7467, 0.6586], ["Si", 0.7326, 0.2699, 0.5195], ["O", 0.141, 0.6416, 0.8073], ["O", 0.8018, 0.5688, 0.9593], ["O", 0.4951, 0.7153, 0.9609], ["O", 0.0144, 0.634, 0.9376], ["O", 0.8956, 0.8837, 0.9893], ["Si", 0.424, 0.4225, 0.6439], ["O", 0.1654, 0.58, 0.8815], ["O", 0.7295, 0.0415, 0.9626], ["O", 0.5036, 0.7727, 0.6312], ["O", 0.8465, 0.711, 0.8927], ["O", 0.1727, 0.914, 0.6915], ["O", 0.6445, 0.3545, 0.5441], ["Ti", 0.3442, 0.3328, 0.8019], ["O", 0.3115, 0.5949, 0.5064], ["O", 0.819, 0.3879, 0.6251], ["O", 0.3581, 0.9651, 0.733], ["O", 0.261, 0.7873, 0.4533], ["O", 0.8834, 1.0, 0.7664], ["O", 0.9522, 0.4294, 0.4452], ["O", 0.013, 0.2033, 0.4867], ["Ti", 0.0821, 0.1112, 0.6141], ["Si", 0.778, 0.5285, 0.6281], ["Si", 0.6882, 0.5154, 0.7922], ["O", 0.2104, 0.2445, 0.4514], ["O", 0.8976, 0.6055, 0.6182], ["Si", 0.2333, 0.8961, 0.915], ["O", 0.1235, 0.6132, 0.4281], ["O", 0.2406, 0.7809, 0.7536], ["O", 0.2886, 0.382, 0.633], ["Si", 0.056, 0.8869, 0.6656], ["O", 0.0727, 0.3501, 0.5988], ["O", 0.2198, 0.8646, 0.5333], ["Ti", 0.5909, 0.0802, 0.9369], ["Ti", 0.7787, 0.1085, 0.8689], ["O", 0.8557, 0.2353, 0.8914], ["O", 0.6828, 0.5435, 0.5926], ["O", 0.1987, 0.1133, 0.5796], ["O", 0.2212, 0.8646, 0.8271], ["O", 0.391, 0.3747, 0.4248], ["O", 0.5284, 0.931, 0.9332], ["O", 0.9149, 0.3682, 0.9871], ["O", 0.3487, 0.9062, 0.8862], ["O", 0.8662, 0.3285, 0.535], ["O", 0.2668, 0.4495, 0.8278], ["Si", 0.5793, 0.8139, 0.4676], ["Si", 0.4593, 0.6966, 0.6684], ["O", 0.2167, 0.5407, 0.9575], ["O", 0.5073, 0.1921, 0.9612], ["Ti", 0.6162, 0.2807, 0.8302], ["Si", 0.9378, 0.4078, 0.8], ["Si", 0.8456, 0.8233, 0.862], ["O", 0.5106, 0.5305, 0.5394], ["O", 0.1235, 0.3636, 0.7048], ["Si", 0.1504, 0.2222, 0.704], ["O", 0.4901, 0.8901, 0.4391], ["O", 0.0087, 0.7643, 0.7557], ["Si", 0.2819, 0.8558, 0.7155], ["Si", 0.1545, 0.6283, 0.9255], ["O", 0.1136, 0.1713, 0.6619], ["O", 0.4076, 0.0047, 0.8139], ["O", 0.2697, 0.1955, 0.7891], ["O", 0.9427, 0.9275, 0.692], ["Ti", 0.3755, 0.0839, 0.7682], ["Ti", 0.9857, 0.1181, 0.7807], ["O", 0.5872, 0.7274, 0.8907], ["O", 0.3805, 0.3891, 0.7526], ["O", 0.8772, 0.4744, 0.8965], ["O", 0.7271, 0.57, 0.6702], ["O", 0.6121, 0.1155, 0.4337], ["Si", 0.1334, 0.1364, 0.4698], ["O", 0.4676, 0.341, 0.6808], ["O", 0.0801, 0.0608, 0.4326], ["O", 0.6863, 0.7456, 0.4442], ["O", 0.6772, 0.3719, 0.8691], ["O", 0.8189, 0.4839, 0.8102], ["O", 0.3567, 0.9327, 0.5926], ["O", 0.7254, 0.8049, 0.8346], ["O", 0.4697, 0.7924, 0.8302], ["Si", 0.0548, 0.4798, 0.72], ["O", 0.4269, 0.7346, 0.5604], ["Si", 0.4379, 0.6447, 0.5243], ["Si", 0.6935, 0.647, 0.7096], ["Si", 0.5983, 0.7346, 0.8429], ["O", 0.3467, 0.7648, 0.6863], ["O", 0.13, 0.5555, 0.6305], ["Ti", 0.9828, 0.3564, 0.4914], ["Ti", 0.2868, 0.0095, 0.5481], ["Si", 0.5858, 0.4572, 0.571], ["O", 0.4864, 0.185, 0.746], ["O", 0.8298, 0.956, 0.8804], ["O", 0.4416, 0.0499, 0.5292], ["O", 0.8673, 0.9177, 0.4146], ["O", 0.7751, 0.7622, 0.7197], ["O", 0.507, 0.3982, 0.6059], ["Si", 0.8828, 0.5996, 0.9204], ["O", 0.027, 0.8485, 0.472], ["Ti", 0.9167, 0.3139, 0.5905]]}, "structure_after_r2scan": {"lattice_angstrom": [[11.229, 0.0, 0.0], [0.0, 11.229, 0.0], [0.0, 0.0, 34.105]], "sites_fractional": [["Ge", 0.0212, 0.916, 0.4246], ["Ge", 0.2735, 0.2812, 0.4077], ["Ge", 0.0237, 0.5086, 0.407], ["Ge", 0.2388, 0.7099, 0.408], ["Ge", 0.5263, 0.005, 0.4066], ["Ge", 0.71, 0.2323, 0.4211], ["Ge", 0.501, 0.4801, 0.4265], ["Ge", 0.7682, 0.7892, 0.4034], ["Ge", 0.369, 0.1164, 0.3732], ["Ge", 0.3971, 0.6031, 0.3723], ["Ge", 0.8662, 0.1323, 0.3761], ["Ge", 0.871, 0.6213, 0.3719], ["Si", 0.1363, 0.3811, 0.3651], ["Si", 0.1314, 0.8547, 0.368], ["Si", 0.6185, 0.3768, 0.372], ["Si", 0.6325, 0.8854, 0.361], ["Si", 0.2462, 0.9951, 0.3307], ["Si", 0.2573, 0.5064, 0.3279], ["Si", 0.7586, 0.0112, 0.3276], ["Si", 0.7466, 0.4943, 0.3312], ["Ge", 0.0002, 0.25, 0.3313], ["Ge", 0.9961, 0.7444, 0.3287], ["Ge", 0.4995, 0.2457, 0.3312], ["Ge", 0.4987, 0.749, 0.3295], ["Ge", 0.1264, 0.1236, 0.2881], ["Ge", 0.3736, 0.3764, 0.2881], ["Ge", 0.1264, 0.6236, 0.2881], ["Ge", 0.3736, 0.8764, 0.2881], ["Ge", 0.6264, 0.1236, 0.2881], ["Ge", 0.8736, 0.3764, 0.2881], ["Ge", 0.6264, 0.6236, 0.2881], ["Ge", 0.8736, 0.8764, 0.2881], ["Ge", 0.0014, 0.9986, 0.246], ["Ge", 0.2486, 0.2514, 0.246], ["Ge", 0.0014, 0.4986, 0.246], ["Ge", 0.2486, 0.7514, 0.246], ["Ge", 0.5014, 0.9986, 0.246], ["Ge", 0.7486, 0.2514, 0.246], ["Ge", 0.5014, 0.4986, 0.246], ["Ge", 0.7486, 0.7514, 0.246], ["Ge", 0.3736, 0.1236, 0.2049], ["Ge", 0.3736, 0.6236, 0.2049], ["Ge", 0.8736, 0.1236, 0.2049], ["Ge", 0.8736, 0.6236, 0.2049], ["Si", 0.1264, 0.3764, 0.2049], ["Si", 0.1264, 0.8764, 0.2049], ["Si", 0.6264, 0.3764, 0.2049], ["Si", 0.6264, 0.8764, 0.2049], ["Si", 0.2486, 0.9986, 0.1646], ["Si", 0.2486, 0.4986, 0.1646], ["Si", 0.7486, 0.9986, 0.1646], ["Si", 0.7486, 0.4986, 0.1646], ["Ge", 0.0014, 0.2514, 0.1646], ["Ge", 0.0014, 0.7514, 0.1646], ["Ge", 0.5014, 0.2514, 0.1646], ["Ge", 0.5014, 0.7514, 0.1646], ["Ge", 0.1264, 0.1236, 0.1235], ["Ge", 0.3736, 0.3764, 0.1235], ["Ge", 0.1264, 0.6236, 0.1235], ["Ge", 0.3736, 0.8764, 0.1235], ["Ge", 0.6264, 0.1236, 0.1235], ["Ge", 0.8736, 0.3764, 0.1235], ["Ge", 0.6264, 0.6236, 0.1235], ["Ge", 0.8736, 0.8764, 0.1235], ["Ge", 0.9929, 0.006, 0.0823], ["Ge", 0.2469, 0.2506, 0.0821], ["Ge", 0.0003, 0.503, 0.0813], ["Ge", 0.2447, 0.755, 0.0819], ["Ge", 0.4967, 0.0014, 0.079], ["Ge", 0.7482, 0.2515, 0.0803], ["Ge", 0.5074, 0.4968, 0.079], ["Ge", 0.7519, 0.7499, 0.0819], ["Ge", 0.3517, 0.1155, 0.0375], ["Ge", 0.3493, 0.6067, 0.0416], ["Ge", 0.8428, 0.099, 0.0394], ["Ge", 0.8474, 0.5957, 0.0389], ["Si", 0.1235, 0.3746, 0.0415], ["Si", 0.1219, 0.8844, 0.0415], ["Si", 0.6353, 0.3757, 0.0337], ["Si", 0.6337, 0.8769, 0.0397], ["Si", 0.1915, 0.0296, 0.995], ["Si", 0.2592, 0.4657, 0.9965], ["Si", 0.7491, 0.9048, 0.9822], ["Si", 0.7717, 0.4149, 0.9783], ["Ge", 0.9874, 0.2368, 0.0122], ["Ge", 0.9627, 0.7656, 0.0183], ["Ge", 0.4683, 0.2649, 0.0038], ["Ge", 0.4963, 0.7294, 0.014], ["O", 0.7379, 0.2899, 0.4702], ["O", 0.1044, 0.928, 0.8896], ["O", 0.4168, 0.5537, 0.6526], ["O", 0.7111, 0.3377, 0.9425], ["O", 0.9519, 0.4268, 0.7552], ["O", 0.0429, 0.9345, 0.6236], ["O", 0.2146, 0.071, 0.4976], ["Si", 0.1848, 0.5447, 0.5261], ["O", 0.0522, 0.0209, 0.8186], ["O", 0.9552, 0.5183, 0.6854], ["Si", 0.3927, 0.2697, 0.7185], ["O", 0.2344, 0.9637, 0.9544], ["O", 0.0597, 0.1352, 0.7357], ["O", 0.1293, 0.5616, 0.7334], ["Si", 0.3508, 0.8729, 0.8399], ["Si", 0.1727, 0.4439, 0.6073], ["Si", 0.9964, 0.6027, 0.6493], ["O", 0.9659, 0.8108, 0.84], ["Ti", 0.8786, 0.8489, 0.7362], ["O", 0.1912, 0.7447, 0.9293], ["O", 0.0167, 0.432, 0.8312], ["O", 0.9206, 0.1566, 0.5959], ["O", 0.0975, 0.1354, 0.9861], ["O", 0.1236, 0.4246, 0.5081], ["Si", 0.5755, 0.7789, 0.9337], ["Si", 0.0819, 0.9006, 0.843], ["O", 0.5782, 0.9264, 0.5817], ["Ti", 0.5911, 0.0148, 0.5372], ["Si", 0.4586, 0.8484, 0.5917], ["Si", 0.1152, 0.6747, 0.7626], ["O", 0.5462, 0.6828, 0.7007], ["O", 0.5063, 0.7027, 0.4875], ["O", 0.6822, 0.5546, 0.7481], ["O", 0.7007, 0.1409, 0.8197], ["O", 0.4375, 0.2462, 0.8302], ["O", 0.5956, 0.3771, 0.7885], ["O", 0.9167, 0.2425, 0.799], ["O", 0.7075, 0.7973, 0.9525], ["Si", 0.7642, 0.3429, 0.8979], ["Ti", 0.1563, 0.777, 0.4936], ["O", 0.7007, 0.1429, 0.5325], ["O", 0.6012, 0.5911, 0.8215], ["Si", 0.1342, 0.5133, 0.8364], ["O", 0.2762, 0.1913, 0.7056], ["O", 0.6336, 0.9009, 0.5025], ["O", 0.2298, 0.5038, 0.569], ["O", 0.0882, 0.6485, 0.5212], ["O", 0.3652, 0.3754, 0.9849], ["O", 0.611, 0.1045, 0.8877], ["O", 0.0246, 0.7337, 0.6637], ["Si", 0.7267, 0.2752, 0.5177], ["O", 0.1244, 0.6253, 0.8069], ["O", 0.7842, 0.5503, 0.9581], ["O", 0.5008, 0.6931, 0.9636], ["O", 0.9993, 0.6053, 0.9363], ["O", 0.8896, 0.8778, 0.9896], ["Si", 0.4134, 0.4131, 0.6424], ["O", 0.1523, 0.5625, 0.8807], ["O", 0.7184, 0.031, 0.9608], ["O", 0.4877, 0.7713, 0.6309], ["O", 0.836, 0.6953, 0.8922], ["O", 0.1607, 0.9038, 0.691], ["O", 0.6368, 0.3621, 0.5411], ["Ti", 0.3227, 0.3132, 0.7998], ["O", 0.3038, 0.6078, 0.5072], ["O", 0.8079, 0.3802, 0.6227], ["O", 0.3436, 0.9478, 0.7344], ["O", 0.2615, 0.7877, 0.4521], ["O", 0.8669, 0.9843, 0.7671], ["O", 0.9563, 0.4244, 0.446], ["O", 0.0114, 0.1977, 0.4917], ["Ti", 0.0665, 0.0897, 0.6116], ["Si", 0.7666, 0.5201, 0.6276], ["Si", 0.6699, 0.5005, 0.7915], ["O", 0.1856, 0.255, 0.4494], ["O", 0.8857, 0.599, 0.6187], ["Si", 0.2168, 0.8815, 0.9155], ["O", 0.1251, 0.6116, 0.4285], ["O", 0.222, 0.7639, 0.7525], ["O", 0.2772, 0.3764, 0.6308], ["Si", 0.0417, 0.875, 0.6664], ["O", 0.0611, 0.358, 0.595], ["O", 0.2167, 0.8651, 0.5317], ["Ti", 0.576, 0.0629, 0.9372], ["Ti", 0.7576, 0.091, 0.8663], ["O", 0.8339, 0.2191, 0.888], ["O", 0.6699, 0.5408, 0.593], ["O", 0.1791, 0.1041, 0.5761], ["O", 0.2103, 0.8471, 0.8273], ["O", 0.3866, 0.3669, 0.429], ["O", 0.5162, 0.9111, 0.9359], ["O", 0.9022, 0.3548, 0.9857], ["O", 0.3345, 0.8879, 0.8875], ["O", 0.8611, 0.332, 0.5333], ["O", 0.2461, 0.4289, 0.8263], ["Si", 0.5809, 0.8132, 0.4695], ["Si", 0.4463, 0.6886, 0.6668], ["O", 0.2081, 0.528, 0.9569], ["O", 0.4961, 0.1791, 0.9606], ["Ti", 0.5959, 0.2669, 0.8273], ["Si", 0.9201, 0.3876, 0.7993], ["Si", 0.8343, 0.8066, 0.8613], ["O", 0.4914, 0.5323, 0.5426], ["O", 0.1048, 0.346, 0.7033], ["Si", 0.133, 0.2049, 0.7013], ["O", 0.4938, 0.8916, 0.4412], ["O", 0.9918, 0.7489, 0.7554], ["Si", 0.2666, 0.8409, 0.7154], ["Si", 0.1392, 0.6103, 0.925], ["O", 0.0955, 0.1566, 0.6587], ["O", 0.3967, 0.9889, 0.8159], ["O", 0.2519, 0.173, 0.7864], ["O", 0.9309, 0.9216, 0.6928], ["Ti", 0.3652, 0.0656, 0.7696], ["Ti", 0.9736, 0.1001, 0.7793], ["O", 0.5796, 0.7137, 0.8916], ["O", 0.3563, 0.3706, 0.7507], ["O", 0.8525, 0.4581, 0.8941], ["O", 0.7148, 0.5561, 0.6703], ["O", 0.6106, 0.1153, 0.4328], ["Si", 0.1266, 0.1377, 0.4692], ["O", 0.4516, 0.331, 0.6799], ["O", 0.069, 0.0636, 0.4325], ["O", 0.6913, 0.7501, 0.4465], ["O", 0.6516, 0.3532, 0.8682], ["O", 0.7986, 0.4598, 0.809], ["O", 0.3467, 0.9373, 0.5924], ["O", 0.7144, 0.7855, 0.8338], ["O", 0.458, 0.7758, 0.8314], ["Si", 0.0365, 0.4608, 0.7194], ["O", 0.4307, 0.75, 0.5577], ["Si", 0.434, 0.6509, 0.5244], ["Si", 0.6791, 0.6353, 0.7088], ["Si", 0.587, 0.7178, 0.8438], ["O", 0.3319, 0.7507, 0.6861], ["O", 0.1197, 0.5516, 0.6328], ["Ti", 0.9893, 0.3545, 0.492], ["Ti", 0.2816, 0.0088, 0.5458], ["Si", 0.5742, 0.455, 0.5708], ["O", 0.468, 0.1701, 0.7442], ["O", 0.8155, 0.9407, 0.8781], ["O", 0.4397, 0.0505, 0.5297], ["O", 0.8658, 0.9138, 0.4135], ["O", 0.7619, 0.7504, 0.7179], ["O", 0.4998, 0.3869, 0.6052], ["Si", 0.8661, 0.5804, 0.9194], ["O", 0.0279, 0.8468, 0.4704], ["Ti", 0.9092, 0.3092, 0.5883]]}, "definitions": "The barrier for holes is the channel's valence edge less the insulator's, and that for electrons is the insulator's conduction edge less the channel's. By our own rule, the glass's valence edge passes over one filled level for every 20 anions, which in oxides usually puts it 0.2 to 0.7 eV under the highest, and with nitrogen can put it further. Its conduction edge passes over up to as many empty levels that are spread over fewer than ten atoms.", "run_times": ["r²SCAN and HSE06 on the channel's crystal in our DFT code (8 atoms): 227 s on 16 vCPUs (AMD EPYC).", "melt, quench and vibrations of the glass with PET-MAD, 6 runs (111 atoms): 951 to 2,157 s each on 4 vCPUs (AMD EPYC, Intel Xeon).", "r²SCAN relaxation of the glass in our DFT code, 6 runs (111 atoms): 108 to 285 s each on 16 vCPUs (AMD EPYC).", "levels of the glass in our DFT code, once with HSE06 and twice with dielectric-dependent PBE0, 6 runs (111 atoms): 272 to 908 s each on 16 vCPUs (AMD EPYC, Intel Xeon).", "melt and quench of the insulator on the channel with PET-MAD, 10 runs (236 atoms): 783 to 1,520 s each on 16 vCPUs (AMD EPYC, Intel Xeon).", "r²SCAN relaxation of the stack in our DFT code, 10 runs (236 atoms): 188 to 574 s each on 16 vCPUs (AMD EPYC, Intel Xeon)."]}